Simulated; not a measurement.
{"film": "Ru", "face": "Ru(10-11)", "precursor": "Ru(CH2CHCHCH2)(PhEt)", "co_reactants": ["CH3OH"], "abbreviations": {"PhEt": "ethylbenzene, C8H10"}, "about": "A calculated cycle of thermal atomic layer deposition (ALD), in growth on one face of the film itself, so it says nothing of nucleation on another material. Its values are calculated, and use a measurement only where they say so. The precursor and the process may never have been tried, and volatility wasn't calculated. * marks an adsorbed species, (g) a gas and (s) a solid. Formulas show which atoms are joined, and no multiple bonds.", "caveat": "In rev-vdW-DF2's tests of this slab with Cl, CO and an adatom, a finer k-mesh than the energies' moved an energy of adsorption by up to 0.02 eV (1.0%), a wider cell (where the site was the same) by 0.008 eV (0.4%), and more held layers by 0.09 eV (4.8%), where the percentages are of those energies' mean size.", "series": ["Thermal ALD on Ru(10-11) with CH3OH, in which the metal's precursor changes", "Thermal ALD on Ru(10-11) from Ru(CH2CHCHCH2)(PhEt), in which the co-reactant changes", "Thermal ALD from Ru(CH2CHCHCH2)(PhEt) and CH3OH, in which the film or its face changes"], "conditions": "Ru(CH2CHCHCH2)(PhEt) at 10 Pa for 2 s, then CH3OH at 100 Pa for 10 s, each followed by 5 s in vacuum.", "method": {"slab": "The slab was cut from the crystal at rev-vdW-DF2's lattice (a = 2.711, c = 4.276 Å), and is 6.5 Å thick, with its lowest 50% of atoms held. In rev-vdW-DF2 its surface energy is 10% above that of the lowest face that was tried, (0001).", "dft": "Plane-wave PAW DFT in our DFT code. Each adsorbed fragment and each step was calculated alone on a slab about 11 to 14 Å wide. Learned potentials proposed poses and paths, and rev-vdW-DF2 gave the structures and the adsorbates' harmonic vibrations. r²SCAN+rVV10, optB88-vdW and RPBE are single points on those. optB88-vdW is close kin to rev-vdW-DF2, so their agreement shows little. RPBE has no dispersion, and can leave a molecule unbound on those structures, which acts as a false barrier to its landing, so its kinetics means little for bulky precursors.", "network": "The steps were listed by rule: the loss of each ligand, the scissions of small fragments, chosen transfers of H and of ligands, and the ways to volatile products. A step outside that list may be faster. A metal complex or silane that any of our cycles doses is taken only in the pose in which it lands, even where a step makes it on the face. Some have a form that is lower by 0.2 to about 2 eV, so such a step can be far too slow. A larger ligand breaks down only by the one or two routes that a rough search with the learned potential PET-MAD found easiest, and takes H in one order. That choice matters: for one Ru precursor, adding other cycles' carbon fragments cut the growth 7 to 600 times, and the precursor's own deposition thousands of times.", "rates": "Harmonic transition-state theory, on the adsorbates' own modes less a saddle's lowest, with those under 50 cm⁻¹ raised to that, and ideal gases with their full entropy. There's no tunnelling, and equivalent paths count once. Diffusion and a molecule's landing in its adsorbed state are assumed to have no barrier. An atom joins or leaves a solid, with no barrier, as a bare adatom. On a flat face a lone one usually lies well above the solid, so the last ligand may leave more easily at a real step or island. A metal atom can also do so with one of the face's O, as at a kink, and in a further run with one halogen. Either can give etching, which may or may not be real. Where DFT's layers of a compound film's own elements, or of Al or Zn, gather into islands, atoms also pass straight between those and the solids, which can speed etching as well as growth, though a step's values are a lone adatom's. Other atoms first have to leave theirs.", "simulation": "Our own mean-field rate equations, with 15 sites a nm² and nothing fitted to measurements, ran from the clean face for up to 100 cycles. Residues can go on building up for thousands, so even a growth that isn't marked as still changing may later fall, or stop. By-products never return, one with a metal, Si or B but no C or H leaves no faster than its vapour pressure in that functional allows (where it isn't also a reactant, and the calculated solids and 100 Pa of O2 can make it up; RPBE's is often many powers of ten above the others', and can give false etching), and the face keeps its structure. In a cycle, residues stay on top and block the face, and a solid that their chemical potentials favour is only noted. The precursor was also run by itself, on the steps that all its cycles on this face share, and once more with its metal's carbides, nitrides, oxides and phosphides free to grow and one atomic layer of the film within reach. Any carbon of its own can also become graphite, with no barrier, in a third such run, and in no other. In those three its own O, and its N except on a nitride, are crowded as its other fragments are. No other solid has a surface of its own, so the model can miss the growth of an oxide that ends a real window. The cycles ended sooner only where they repeated exactly, or were very slow to integrate. Any others are marked as still changing if their deposit varied by over 5% plus 0.005 atoms a nm² in the last 30, unless they swing. A swing's mean can depend on the time steps. Bare foreign adatoms that are under 1e-20 a site name no solid, unless the face also holds islands of them, or bare carbon chains.", "crowding": "A fragment's binding weakens as in DFT's layers of it, or of one with the same two or more atoms other than H, and steeply beyond the densest, which a small cell can make too sharp for a large ligand. Any other, and NH3, is raised by the layer's spreading pressure times its van der Waals footprint, and if it's volatile by at most its binding. Any attraction in DFT's layers is left out, unless single atoms gather into islands. A gas with a calculated vapour pressure counts as volatile above 1e-4 Pa, a sharp switch that can itself start or stop the growth. Only this cycle's own layers lend their curves, so another cycle on this face may crowd the same fragment differently. A molecule that may lie on top of the layer takes almost no room, so one that evaporates slowly can pile up past a layer. A metal complex's saddle is raised as its reactants are, and any other by the mean of its two sides. There are no hydrogen bonds between unlike species, so NH3 and H2O are hindered too much. In 5678 of our rev-vdW-DF2 calculations of a fragment or a saddle in a layer of another, made after this rule was chosen, the mean rise was 0.52 eV, and 0.80 eV by this rule, whose mean error was 0.50 eV (77% of the rises' mean size). 40% of those layers were of O, CO, Cl or F, and 75% on pure metals. A full layer can jam, since a step's products need their whole size in it, which can give a false lack of growth. Growth can be very sensitive to those sizes: making one residue 7% smaller cut one cycle's a hundredfold, and giving fragments that differ only in H their own sizes, in place of one, moved some onsets by over 200 K, in several functionals alike. The model also assumes that H crowds only H, that bare metal atoms crowd only each other, that a co-reactant's own O, N, halogen, Si, B, Al or Zn species crowd only each other (but for O beside a halide or oxide precursor), and that all the rest crowd each other. In DFT's layers those groups do crowd each other. The assumption stands in for a real layer's defects and for reactions on top of it, so the groups' amounts can add up to more than a real face holds. One further run has a single group. Where a layer was calculated in two cells, and its lone fragment binds more strongly in the wider one than in the narrower, that gain is left out, as is any smaller repulsion."}, "checks_against_measurements": ["This model missed our pass mark against published processes (70% of each outcome right, and temperatures within 50 K, better than guessing their median and 75% in order). So did an earlier version, whose cases guided its changes. It ran at its own doses, on flat faces, and is fitted to no case, but wasn't built blind to any. Growth counted, self-limited or not, at any temperature that the paper tried, unless one foreign solid stayed favoured. The figures are rev-vdW-DF2's. Its new cases are too few for a pass. Of 6 processes that grew the metal, it grew it in 3, but all of those are just old cases with one more dose. In 6 that grew an oxide or a nitride, it grew no metal, but nothing else either. For 7 precursors, its temperatures of decomposition were a mean 219 K from the published ones (42% of the absolute temperature; +162 K with its sign), or 120 K (23%; +40 K) if their carbon can become graphite, against 85 K for guessing their median. Many of the published ones are only upper bounds, and one is disputed. On the old cases, which are no test of the changes, it grew the metal in 19 of the 24 that did (RPBE in 4, and rev-vdW-DF2 in 2 if every adsorbate crowds every other), and wrongly in 3 of the 11 that didn't. It was off by 78 K (16%; +58 K) in 18 lowest reported temperatures of growth, against 47 K for guessing, and by 267 K (50%; +255 K) in 8 of decomposition, or 126 K (24%; +37 K) with graphite, against 86 K. Temperatures outside 50 to 650 °C count as those ends, and without graphite 9 of the 15 precursors didn't decompose below 650 °C. Most of the processes that grew the metal burn the ligands of Ru, Rh or Ir, and none confirms the model's growth from a chloride, or of a silicide or an aluminide.", "The model also missed our pass mark on published processes for Co, Cu, Ni, Pt, W and four nitrides, with no silicide or aluminide among them. They were listed beforehand, but the model was then changed after runs on closely related cycles, and a few weren't calculated. In rev-vdW-DF2 it grew the metal in 13 of 15 that did (7 if every adsorbate crowds every other, and 4 in RPBE), though two of those were only a Cu precursor's own decomposition. The count stayed at 13 until more of nitrogen's steps were added, which made it 14, but that came after these results had been seen, so the gain is no test. It grew the metal in just 2 of 12 more that had been set aside as poorer tests. It grew a conducting nitride in 2 of 10 that did, and only from 450 °C. Of 28 that gave an oxide, another nitride or nothing, it wrongly grew the conductor in 11 (4 with that crowding), and nothing in 14. With O₂ or O₃ as the only co-reactant, all 12 processes of Co, Cu, Ni and W really gave oxides, but it gave the metal in 7. It was off by a mean 122 K (23% of the absolute temperature; +89 K with its sign) in 11 lowest reported temperatures of growth, most of all on the nitrides, against 79 K for guessing their median. In 11 temperatures of decomposition, many only bounds and none on Cu or Ni, it was off by 264 K (51%; +264 K), or 135 K (26%; +84 K) with graphite, against 66 K. Those figures count as 650 °C the 2 that didn't grow below that, and the 7 that didn't decompose (1 with graphite).", "Against the tabulated enthalpies of 26 whole reactions of 12 precursors (halides, carbonyls and RuO₄), for each molecule of precursor, the mean absolute error was 1.57 eV (47% of the mean size) in rev-vdW-DF2, 1.59 (47%) in r²SCAN+rVV10, 1.94 (57%) in optB88-vdW and 1.76 (52%) in RPBE. Every one was too far uphill in every method, so the methods' spread doesn't show this error. VASP repeated three of them in all but RPBE, and was a further 0.05 to 0.36 eV uphill (2% to 13% of the error). In rev-vdW-DF2, 93 differences between them of over 0.3 eV (5.1 on average) were 15% off, and 95% had the right sign. So rev-vdW-DF2 missed our pass mark (0.5 eV and 15%). For 3 that burn two precursors' ligands, the mean absolute error was 5.53 eV (8.9% of the mean size) in rev-vdW-DF2, 4.46 (7.1%) in r²SCAN+rVV10, 5.67 (9.1%) in optB88-vdW and 4.88 (7.8%) in RPBE. So rev-vdW-DF2 missed our pass mark (the same).", "Against 15 barriers of small molecules on Ru, Rh, Ir and NiAl, derived from measurements (three are those of functionals that match molecular beams, one of them RPBE), the mean absolute error was 0.41 eV (46% of the mean size) in rev-vdW-DF2, 0.50 (55%) in r²SCAN+rVV10, 0.35 (39%) in optB88-vdW and 0.16 (18%) in RPBE. On average rev-vdW-DF2 put the 7 from the gas 0.56 eV (77%) too low, the 5 splittings on the surface 0.29 eV (31%) too low and the 3 recombinations 0.28 eV (22%) too high. In rev-vdW-DF2, 29 differences between them of over 0.2 eV (0.87 on average) were 58% off, and 86% had the right sign. So rev-vdW-DF2 missed our pass mark (0.2 eV and 25%, with differences under 50% off and 85% right in sign). RPBE met it. Trends between faces are barely tested. No measured case had a halogen, a precursor or a large ligand, or was on Mo or a silicide.", "Against 9 binding energies of H, O and small molecules on Ru, Rh and Ir, derived from measurements, the mean absolute error was 0.33 eV (29% of the mean size) in rev-vdW-DF2, 0.49 (43%) in r²SCAN+rVV10, 0.33 (29%) in optB88-vdW and 0.29 (25%) in RPBE. In rev-vdW-DF2, all of them were too strong. RPBE's error is mostly that of NH₃ and two alkanes, which it binds too weakly or not at all. In rev-vdW-DF2, 7 differences between them of over 0.2 eV (0.61 on average) were 25% off, and 100% had the right sign. So rev-vdW-DF2 missed our pass mark (0.2 eV and 25%, with differences under 50% off and 85% right in sign). Trends between faces are barely tested. No measured case had a halogen, a precursor or a large ligand, or was on Mo or a compound."], "this_network": {"fragments": 81, "steps": {"with a saddle": 107, "with no saddle on their lowest proposed path": 2, "with an estimated top": 1}, "layers": 12}, "how_steps_are_given": "Each functional's list is the reaction energy and the barrier (electronic, in eV), and log10 of the rate constant per second at 200, 300 and 400 °C. All are for the bare face, and count from reactants that lie apart, so crowding changes them. A rate is the constant times each reactant's coverage, and a landing's is for one site at its dose's pressure. The bonds and the prefactor are rev-vdW-DF2's, and the prefactor goes with the electronic barrier at 300 °C. The lists of fastest steps rank only scissions, chosen transfers and desorption, and not additions or most other reverse steps, which may be faster.", "cycle": {"simulation": "rev-vdW-DF2's at 400 °C", "outcome": "no growth of Ru, with solid C favoured", "route": "A closed route for one unit of film, which doesn't run at any useful rate. It's pieced together from the commonest steps in any of that simulation's cycles, with a preference for taking up a co-reactant and for ordinary by-products.", "net": {"reaction": "Ru(CH2CHCHCH2)(PhEt)(g) + 4 CH3OH(g) → Ru(s) + 6 C2H4(g) + 4 HCHO(g)", "electronic energy, and free energy at 200, 300 and 400 °C with each gas at 1 bar, in eV": {"rev-vdW-DF2": [5.7, 1.09, 0.28, -0.53], "r²SCAN+rVV10": [6.42, 1.81, 0.99, 0.19], "optB88-vdW": [5.32, 0.71, -0.11, -0.91], "RPBE": [4.26, -0.35, -1.16, -1.97]}, "agreement": "The functionals disagree on the sign at 300 °C, where they differ by up to 2.15 eV, or 339% of its mean size.", "by_other_methods": {"about": "Enthalpy at 298 K, partly from measurement. The gases and the solid's free atoms are in each method, in Gaussians, with rev-vdW-DF2's vibrations. The atoms condense by their elements' measured enthalpies of sublimation (CRC Handbook, 2000), and a compound forms from its elements in rev-vdW-DF2. It has no spin–orbit coupling, whose lowering of a heavy atom would put deposition further downhill. No rate or simulation uses it. Against the tabulated enthalpies of 12 reductions of gaseous halides and oxides by H₂, the mean absolute error was 0.46 eV (20% of the mean size) in ωB97M-V, 0.55 (23%) in ωB97M(2) and 0.35 (15%) in CCSD(T). So ωB97M-V missed our pass mark (0.5 eV and 15%). On the 26 reactions by which the slabs' methods were checked, the mean absolute error was 0.72 eV (21% of the mean size) in ωB97M-V, 0.85 (25%) in ωB97M(2) and 0.32 (9.4%) in CCSD(T). On the 3 that burn ligands, the mean absolute error was 1.68 eV (2.7% of the mean size) in ωB97M-V, 1.68 (2.7%) in ωB97M(2) and 0.32 (2.1%) in CCSD(T) (on the 1 that gave a value). No scored case had Rh or Ir.", "enthalpy_at_25_°C_eV": {"CCSD(T)": 4.99, "ωB97M-V": 4.68, "ωB97M(2)": 5.62}}}, "doses": [{"dose": "Ru(CH2CHCHCH2)(PhEt)", "sum": "Ru(CH2CHCHCH2)(PhEt)(g) + 8 CCHC(C)CHCCHC* → Ru(s) + 8 CCHC(C)CHC* + 6 C2H4(g) + 8 C2*", "steps": [{"step": "Ru(CH2CHCHCH2)(PhEt)(g) → Ru(CH2CHCHCH2)(PhEt)*", "rev-vdW-DF2": [-5.04, 0.0, 3.7, 3.7, 3.6], "r²SCAN+rVV10": [-5.69, 0.0, 3.7, 3.7, 3.6], "optB88-vdW": [-4.84, 0.0, 3.7, 3.7, 3.6], "RPBE": [-1.96, 0.0, 3.7, 3.7, 3.6]}, {"step": "Ru(CH2CHCHCH2)(PhEt)* → Ru(PhEt)* + CH2CHCHCH2*", "rev-vdW-DF2": [-0.1, 0.12, 11.3, 11.6, 11.8], "r²SCAN+rVV10": [-0.11, 0.11, 11.4, 11.7, 11.9], "optB88-vdW": [-0.18, 0.1, 11.5, 11.7, 11.9], "RPBE": [-0.62, 0.12, 11.3, 11.6, 11.8], "bonds_at_the_saddle": "Ru–C 2.69 Å", "log10_prefactor": 12.7}, {"step": "Ru(PhEt)* → Ru(cyclo[C(CHCH3)CHCHCHCHCH])* + H*", "rev-vdW-DF2": [-0.84, 0.55, 8.3, 9.1, 9.7], "r²SCAN+rVV10": [-1.0, 0.56, 8.3, 9.0, 9.6], "optB88-vdW": [-0.62, 0.64, 7.4, 8.3, 9.0], "RPBE": [-0.03, 0.82, 5.5, 6.8, 7.7], "bonds_at_the_saddle": "C–H 1.55 Å", "log10_prefactor": 13.9}, {"step": "Ru(cyclo[C(CHCH3)CHCHCHCHCH])* → Ru* + cyclo[C(CHCH3)CHCHCHCHCH]*", "rev-vdW-DF2": [-0.2, 0.9, 2.9, 4.3], "r²SCAN+rVV10": [-0.17, 1.2, -0.1, 2.1, 3.7], "optB88-vdW": [-0.23, 1.08, 1.1, 3.1, 4.5], "RPBE": [-0.14, 1.24, -0.6, 1.7, 3.3], "bonds_at_the_saddle": "Ru–C 3.32 Å", "log10_prefactor": 12.6}, {"step": "cyclo[C(CHCH3)CHCHCHCHCH]* → cyclo[C(CHCH2)CHCHCHCHCH]* + H*", "rev-vdW-DF2": [-0.55, 0.36, 10.5, 10.9, 11.2], "r²SCAN+rVV10": [-0.67, 0.34, 10.7, 11.0, 11.3], "optB88-vdW": [-0.42, 0.51, 8.9, 9.6, 10.1], "RPBE": [-0.34, 0.54, 8.6, 9.4, 9.9], "bonds_at_the_saddle": "C–H 1.44 Å", "log10_prefactor": 14.1}, {"step": "cyclo[C(CHCH2)CHCHCHCHCH]* → cyclo[C(CHCH)CHCHCHCHCH]* + H*", "rev-vdW-DF2": [-0.22, 0.42, 9.8, 10.4, 10.8], "r²SCAN+rVV10": [-0.27, 0.43, 9.7, 10.3, 10.7], "optB88-vdW": [-0.16, 0.46, 9.3, 10.0, 10.5], "RPBE": [-0.16, 0.47, 9.3, 10.0, 10.4], "bonds_at_the_saddle": "C–H 1.63 Å", "log10_prefactor": 14.1}, {"step": "cyclo[C(CHCH)CHCHCHCHCH]* → cyclo[C(CHC)CHCHCHCHCH]* + H*", "rev-vdW-DF2": [-0.43, 0.38, 10.2, 10.7, 11.1], "r²SCAN+rVV10": [-0.52, 0.37, 10.3, 10.8, 11.2], "optB88-vdW": [-0.27, 0.48, 9.1, 9.8, 10.3], "RPBE": [-0.34, 0.47, 9.2, 9.9, 10.4], "bonds_at_the_saddle": "C–H 1.57 Å", "log10_prefactor": 14.0}, {"step": "cyclo[C(CHC)CHCHCHCHCH]* → cyclo[C(CHC)CHCCHCHCH]* + H*", "rev-vdW-DF2": [0.23, 0.83, 6.1, 7.4, 8.2], "r²SCAN+rVV10": [0.18, 0.85, 5.9, 7.2, 8.1], "optB88-vdW": [0.36, 0.96, 4.8, 6.3, 7.3], "RPBE": [0.39, 1.01, 4.3, 5.8, 6.9], "bonds_at_the_saddle": "C–H 1.64 Å", "log10_prefactor": 14.7}, {"step": "cyclo[C(CHC)CHCCHCHCH]* → cyclo[C(CHC)CCCHCHCH]* + H*", "rev-vdW-DF2": [-0.19, 0.62, 7.6, 8.6, 9.3], "r²SCAN+rVV10": [-0.26, 0.63, 7.5, 8.5, 9.3], "optB88-vdW": [-0.15, 0.65, 7.3, 8.4, 9.1], "RPBE": [-0.17, 0.65, 7.3, 8.4, 9.1], "bonds_at_the_saddle": "C–H 1.53 Å", "log10_prefactor": 14.1}, {"step": "cyclo[C(CHC)CCCHCHCH]* → CCHCHCHC(C)CHC*", "rev-vdW-DF2": [-0.38, 1.23, 0.9, 3.1, 4.7], "r²SCAN+rVV10": [-0.47, 1.34, -0.3, 2.2, 3.9], "optB88-vdW": [-0.25, 1.09, 2.3, 4.3, 5.7], "RPBE": [-0.36, 0.73, 6.2, 7.5, 8.5], "bonds_at_the_saddle": "C–C 2.37 Å", "log10_prefactor": 13.9}, {"step": "CCHCHCHC(C)CHC* → CCHC(C)CHCCHC* + H*", "rev-vdW-DF2": [-0.43, 0.83, 5.9, 7.2, 8.1], "r²SCAN+rVV10": [-0.49, 0.88, 5.4, 6.8, 7.8], "optB88-vdW": [-0.35, 0.95, 4.6, 6.1, 7.2], "RPBE": [-0.38, 0.92, 4.9, 6.4, 7.5], "bonds_at_the_saddle": "C–H 1.53 Å", "log10_prefactor": 14.5}, {"step": "CCHC(C)CHCCHC* → CCHC(C)CHC* + CHC*", "times": "9", "rev-vdW-DF2": [-0.15, 0.94, 4.0, 5.7, 6.9], "r²SCAN+rVV10": [-0.25, 0.93, 4.1, 5.7, 6.9], "optB88-vdW": [-0.07, 1.0, 3.3, 5.1, 6.4], "RPBE": [-0.14, 1.03, 3.0, 4.9, 6.2], "bonds_at_the_saddle": "C–C 1.93 Å", "log10_prefactor": 13.9}, {"step": "CCHC(C)CHC* → CCHCCHC* + C*", "rev-vdW-DF2": [-0.12, 1.67, -3.4, -0.4, 1.7], "r²SCAN+rVV10": [-0.23, 1.77, -4.5, -1.3, 1.0], "optB88-vdW": [-0.04, 1.67, -3.4, -0.4, 1.7], "RPBE": [-0.1, 1.66, -3.3, -0.3, 1.8], "bonds_at_the_saddle": "C–C 2.19 Å", "log10_prefactor": 14.3}, {"step": "CH2CHCHCH2* → CH2CHCHCH* + H*", "rev-vdW-DF2": [-0.34, 0.3, 10.9, 11.4, 11.6], "r²SCAN+rVV10": [-0.4, 0.31, 10.9, 11.3, 11.6], "optB88-vdW": [-0.28, 0.35, 10.5, 11.0, 11.3], "RPBE": [-0.28, 0.35, 10.5, 11.0, 11.3], "bonds_at_the_saddle": "C–H 1.61 Å", "log10_prefactor": 14.0}, {"step": "CH2CHCHCH* → CH2CHCHC* + H*", "rev-vdW-DF2": [-0.67, 0.22, 11.6, 11.8, 12.0], "r²SCAN+rVV10": [-0.75, 0.22, 11.6, 11.9, 12.0], "optB88-vdW": [-0.57, 0.26, 11.2, 11.5, 11.7], "RPBE": [-0.61, 0.24, 11.4, 11.7, 11.9], "bonds_at_the_saddle": "C–H 1.59 Å", "log10_prefactor": 13.8}, {"step": "CCHCCHC* → CHCCHC* + C*", "rev-vdW-DF2": [-0.76, 0.48, 8.2, 9.0, 9.7], "r²SCAN+rVV10": [-0.91, 0.42, 8.9, 9.6, 10.1], "optB88-vdW": [-0.72, 0.55, 7.4, 8.4, 9.1], "RPBE": [-0.72, 0.55, 7.4, 8.4, 9.2], "bonds_at_the_saddle": "C–C 1.89 Å", "log10_prefactor": 13.3}, {"step": "CH2CHCHC* → CHCHCHC* + H*", "rev-vdW-DF2": [-0.44, 0.37, 10.1, 10.7, 11.1], "r²SCAN+rVV10": [-0.5, 0.4, 9.8, 10.4, 10.9], "optB88-vdW": [-0.34, 0.41, 9.7, 10.3, 10.8], "RPBE": [-0.35, 0.39, 9.9, 10.5, 10.9], "bonds_at_the_saddle": "C–H 1.65 Å", "log10_prefactor": 13.9}, {"step": "CHCHCHC* → CCHCHC* + H*", "rev-vdW-DF2": [-0.44, 0.45, 9.6, 10.3, 10.8], "r²SCAN+rVV10": [-0.53, 0.48, 9.3, 10.1, 10.6], "optB88-vdW": [-0.38, 0.47, 9.4, 10.1, 10.6], "RPBE": [-0.38, 0.45, 9.7, 10.3, 10.8], "bonds_at_the_saddle": "C–H 1.65 Å", "log10_prefactor": 14.3}, {"step": "CCHCHC* → 2 CHC*", "rev-vdW-DF2": [0.2, 1.47, -1.1, 1.5, 3.4], "r²SCAN+rVV10": [0.11, 1.52, -1.6, 1.1, 3.0], "optB88-vdW": [0.28, 1.5, -1.4, 1.2, 3.1], "RPBE": [0.21, 1.53, -1.7, 1.0, 2.9], "bonds_at_the_saddle": "C–C 2.02 Å", "log10_prefactor": 14.5}, {"step": "CHCCHC* → 2 CHC*", "rev-vdW-DF2": [-0.27, 0.92, 4.5, 6.1, 7.3], "r²SCAN+rVV10": [-0.38, 0.92, 4.5, 6.1, 7.3], "optB88-vdW": [-0.16, 0.94, 4.3, 6.0, 7.1], "RPBE": [-0.22, 1.0, 3.7, 5.4, 6.7], "bonds_at_the_saddle": "C–C 2.36 Å", "log10_prefactor": 14.2}, {"step": "CHC* → C2* + H*", "times": "7", "rev-vdW-DF2": [0.4, 1.44, -0.4, 2.0, 3.7], "r²SCAN+rVV10": [0.31, 1.44, -0.4, 2.0, 3.7], "optB88-vdW": [0.47, 1.51, -1.2, 1.3, 3.1], "RPBE": [0.49, 1.49, -1.0, 1.5, 3.3], "bonds_at_the_saddle": "C–H 1.46 Å", "log10_prefactor": 14.6}, {"step": "CHC* + H* → C2H2*", "times": "6", "rev-vdW-DF2": [0.27, 0.83, 4.2, 5.8, 6.9], "r²SCAN+rVV10": [0.35, 0.93, 3.2, 5.0, 6.2], "optB88-vdW": [0.2, 0.78, 4.8, 6.3, 7.3], "RPBE": [0.2, 0.81, 4.5, 6.0, 7.1], "bonds_at_the_saddle": "C–H 1.49 Å", "log10_prefactor": 13.1}, {"step": "C2H2* + H* → CH2CH*", "times": "6", "rev-vdW-DF2": [0.68, 0.76, 4.7, 6.3, 7.3], "r²SCAN+rVV10": [0.77, 0.88, 3.6, 5.3, 6.4], "optB88-vdW": [0.56, 0.67, 5.8, 7.1, 8.0], "RPBE": [0.54, 0.74, 5.1, 6.5, 7.5], "bonds_at_the_saddle": "C–H 1.52 Å", "log10_prefactor": 13.0}, {"step": "CH2CH* + H* → C2H4*", "times": "6", "rev-vdW-DF2": [0.28, 0.62, 6.2, 7.4, 8.2], "r²SCAN+rVV10": [0.34, 0.69, 5.6, 6.8, 7.7], "optB88-vdW": [0.21, 0.62, 6.3, 7.4, 8.2], "RPBE": [0.24, 0.66, 5.9, 7.1, 8.0], "bonds_at_the_saddle": "C–H 1.53 Å", "log10_prefactor": 12.9}, {"step": "C2H4* → C2H4(g)", "times": "6", "rev-vdW-DF2": [1.64, 1.64, -0.6, 2.4, 4.5], "r²SCAN+rVV10": [1.9, 1.9, -3.4, 0.1, 2.6], "optB88-vdW": [1.51, 1.51, 0.8, 3.6, 5.5], "RPBE": [0.77, 0.77, 8.6, 10.1, 11.0], "log10_prefactor": 16.9}, {"step": "2 C* → C2*", "rev-vdW-DF2": [1.58, 2.15, -9.7, -5.7, -2.9], "r²SCAN+rVV10": [1.73, 2.28, -11.1, -6.9, -3.9], "optB88-vdW": [1.46, 2.12, -9.3, -5.4, -2.7], "RPBE": [1.48, 2.11, -9.3, -5.4, -2.6], "bonds_at_the_saddle": "C–C 1.90 Å", "log10_prefactor": 13.2}, {"step": "Ru* → Ru(s)", "reaction_energy_eV": {"rev-vdW-DF2": -0.82, "r²SCAN+rVV10": -0.86, "optB88-vdW": -0.75, "RPBE": -0.7}}]}, {"dose": "CH3OH", "sum": "8 CCHC(C)CHC* + 4 CH3OH(g) + 8 C2* → 8 CCHC(C)CHCCHC* + 4 HCHO(g)", "steps": [{"step": "CH3OH(g) → CH3OH*", "times": "4", "rev-vdW-DF2": [-0.82, 0.0, 5.2, 5.1, 5.1], "r²SCAN+rVV10": [-0.97, 0.0, 5.2, 5.1, 5.1], "optB88-vdW": [-0.85, 0.0, 5.2, 5.1, 5.1], "RPBE": [-0.23, 0.0, 3.9, 3.7, 3.6]}, {"step": "CH3OH* → CH3O* + H*", "times": "4", "rev-vdW-DF2": [-0.95, 0.48, 9.3, 9.8, 10.3], "r²SCAN+rVV10": [-1.07, 0.53, 8.8, 9.4, 9.9], "optB88-vdW": [-0.89, 0.53, 8.7, 9.4, 9.9], "RPBE": [-0.69, 0.7, 7.0, 8.0, 8.7], "bonds_at_the_saddle": "O–H 1.27 Å", "log10_prefactor": 14.1}, {"step": "CH3O* → HCHO* + H*", "times": "4", "rev-vdW-DF2": [-0.35, 0.73, 6.2, 7.3, 8.1], "r²SCAN+rVV10": [-0.46, 0.73, 6.2, 7.3, 8.1], "optB88-vdW": [-0.21, 0.81, 5.4, 6.6, 7.5], "RPBE": [-0.1, 0.84, 5.1, 6.4, 7.3], "bonds_at_the_saddle": "C–H 1.43 Å", "log10_prefactor": 13.7}, {"step": "HCHO* → HCHO(g)", "times": "4", "rev-vdW-DF2": [1.95, 1.95, -3.0, 0.6, 3.1], "r²SCAN+rVV10": [2.24, 2.24, -6.1, -2.0, 0.9], "optB88-vdW": [1.85, 1.85, -1.9, 1.4, 3.8], "RPBE": [1.05, 1.05, 6.6, 8.5, 9.8], "log10_prefactor": 17.7}, {"step": "C2* + H* → CHC*", "times": "8", "rev-vdW-DF2": [-0.4, 1.03, 2.8, 4.6, 6.0], "r²SCAN+rVV10": [-0.31, 1.13, 1.7, 3.8, 5.3], "optB88-vdW": [-0.47, 1.04, 2.6, 4.5, 5.9], "RPBE": [-0.49, 1.01, 3.0, 4.9, 6.2], "bonds_at_the_saddle": "C–H 1.46 Å", "log10_prefactor": 13.7}, {"step": "CCHC(C)CHC* + CHC* → CCHC(C)CHCCHC*", "times": "8", "rev-vdW-DF2": [0.15, 1.09, 1.1, 3.2, 4.6], "r²SCAN+rVV10": [0.25, 1.18, 0.1, 2.3, 3.9], "optB88-vdW": [0.07, 1.08, 1.2, 3.3, 4.7], "RPBE": [0.14, 1.17, 0.3, 2.5, 4.0], "bonds_at_the_saddle": "C–C 1.93 Å", "log10_prefactor": 12.7}]}]}, "competing_reactions": {"fastest_steps_of_each_reactant_and_ligand": {"Ru(CH2CHCHCH2)(PhEt)*": [{"step": "Ru(CH2CHCHCH2)(PhEt)* → Ru(PhEt)* + CH2CHCHCH2*", "values": "as above"}, {"step": "Ru(CH2CHCHCH2)(PhEt)* → Ru(CH2CHCHCH2)* + PhEt*", "rev-vdW-DF2": [-0.35, 0.12, 11.3, 11.5, 11.6], "r²SCAN+rVV10": [-0.39, 0.07, 11.9, 12.0, 12.0], "optB88-vdW": [-0.35, 0.18, 10.7, 11.0, 11.2], "RPBE": [-0.36, 0.3, 9.4, 9.9, 10.3], "bonds_at_the_saddle": "Ru–C 2.57 Å", "log10_prefactor": 12.6}, {"step": "Ru(CH2CHCHCH2)(PhEt)* → Ru(CH2CHCHCH)(PhEt)* + H*", "rev-vdW-DF2": [-0.06, 0.34, 10.6, 11.0, 11.3], "r²SCAN+rVV10": [-0.11, 0.34, 10.5, 11.0, 11.3], "optB88-vdW": [-0.01, 0.4, 9.9, 10.5, 10.9], "RPBE": [-0.01, 0.39, 10.0, 10.5, 10.9], "bonds_at_the_saddle": "C–H 1.64 Å", "log10_prefactor": 14.0}, {"step": "Ru(CH2CHCHCH2)(PhEt)* → Ru(CH2CHCHCH2)(PhEt)(g)", "rev-vdW-DF2": [5.04, 5.04, -36.2, -26.6, -19.9], "r²SCAN+rVV10": [5.69, 5.69, -43.1, -32.3, -24.8], "optB88-vdW": [4.84, 4.84, -34.0, -24.9, -18.5], "RPBE": [1.96, 1.96, -3.3, 0.5, 3.1], "log10_prefactor": 17.7}], "CH3OH*": [{"step": "CH3OH* → CH3O* + H*", "values": "as above"}, {"step": "CH3OH* → CH3OH(g)", "rev-vdW-DF2": [0.82, 0.82, 7.9, 9.2, 10.2], "r²SCAN+rVV10": [0.97, 0.97, 6.3, 7.9, 9.0], "optB88-vdW": [0.85, 0.85, 7.6, 9.0, 9.9], "RPBE": [0.23, 0.23, 13.0, 13.1, 13.1], "log10_prefactor": 16.5}, {"step": "CH3OH* → CH2OH* + H*", "rev-vdW-DF2": [-0.46, 0.52, 7.8, 8.5, 9.0], "r²SCAN+rVV10": [-0.6, 0.51, 7.9, 8.6, 9.0], "optB88-vdW": [-0.29, 0.62, 6.7, 7.6, 8.2], "RPBE": [-0.1, 0.74, 5.5, 6.6, 7.4], "bonds_at_the_saddle": "C–H 1.47 Å", "log10_prefactor": 13.1}], "CH2CHCHCH2*": [{"step": "CH2CHCHCH2* → CH2CHCHCH* + H*", "values": "as above"}, {"step": "CH2CHCHCH2* → CH2CHCHCH2(g)", "rev-vdW-DF2": [2.75, 2.75, -11.4, -6.2, -2.6], "r²SCAN+rVV10": [3.19, 3.19, -16.0, -10.0, -5.8], "optB88-vdW": [2.52, 2.52, -8.9, -4.1, -0.8], "RPBE": [1.27, 1.27, 4.4, 6.8, 8.5], "log10_prefactor": 18.0}], "PhEt*": [{"step": "PhEt* → cyclo[C(CHCH3)CHCHCHCHCH]* + H*", "rev-vdW-DF2": [-0.63, 0.11, 12.7, 12.8, 12.8], "r²SCAN+rVV10": [-0.69, 0.09, 12.9, 13.0, 13.0], "optB88-vdW": [-0.63, 0.17, 12.0, 12.2, 12.4], "RPBE": [-0.51, 0.22, 11.6, 11.8, 12.0], "bonds_at_the_saddle": "C–H 1.44 Å", "log10_prefactor": 13.7}, {"step": "PhEt* → PhEt(g)", "rev-vdW-DF2": [2.81, 2.81, -11.5, -6.2, -2.5], "r²SCAN+rVV10": [3.26, 3.26, -16.3, -10.2, -5.9], "optB88-vdW": [2.56, 2.56, -8.8, -4.0, -0.6], "RPBE": [0.59, 0.59, 12.1, 13.1, 13.1], "log10_prefactor": 18.5}]}, "the_precursor_alone": {"about": "One dose and purge of the precursor on the clean face at 400 °C, in rev-vdW-DF2's simulation.", "gases_given_off_less_taken_up_per_nm2": {"H2(g)": 10, "Ru(CH2CHCHCH2)(PhEt)(g)": -2.0, "cyclo[C(CHCH2)CHCHCHCHCH](g)": 0.57, "CH2CHCHCH2(g)": 0.039, "PhEt(g)": 0.0081}, "left_on_each_nm2": {"CCHC(C)CHC*": 2.6, "CCHC(C)CHCCHC*": 0.42, "C2*": 0.13}, "doubt": "For its gases to leave at 400 °C, the model's crowding has to weaken their binding: cyclo[C(CHCH2)CHCHCHCHCH]'s by at least 1.3 eV. On a real face they may stay, or react in another way.", "one_of_its_routes": "Ru(CH2CHCHCH2)(PhEt)(g) → Ru(s) + cyclo[C(CHCH2)CHCHCHCHCH](g) + 2/3 CCHC(C)CHC* + 10/3 H2(g)", "steps": [{"step": "Ru(CH2CHCHCH2)(PhEt)(g) → Ru(CH2CHCHCH2)(PhEt)*", "values": "as above"}, {"step": "Ru(CH2CHCHCH2)(PhEt)* → Ru(cyclo[C(CHCH3)CHCHCHCHCH])(CH2CHCHCH2)* + H*", "rev-vdW-DF2": [-0.62, 0.59, 7.8, 8.6, 9.2], "r²SCAN+rVV10": [-0.71, 0.61, 7.6, 8.5, 9.1], "optB88-vdW": [-0.6, 0.69, 6.8, 7.8, 8.5], "RPBE": [-0.4, 0.88, 4.8, 6.1, 7.1], "bonds_at_the_saddle": "C–H 1.53 Å", "log10_prefactor": 13.8}, {"step": "Ru(cyclo[C(CHCH3)CHCHCHCHCH])(CH2CHCHCH2)* → Ru(CH2CHCHCH2)* + cyclo[C(CHCH3)CHCHCHCHCH]*", "note": "Its lowest proposed path only rose, with no saddle, so the barrier is a lower bound for that path.", "rev-vdW-DF2": [-0.36, 0.14, 11.5, 11.8, 11.9], "r²SCAN+rVV10": [-0.37, 0.11, 11.8, 12.0, 12.1], "optB88-vdW": [-0.39, 0.16, 11.3, 11.5, 11.7], "RPBE": [-0.47, 0.19, 11.0, 11.3, 11.5], "log10_prefactor": 13.0}, {"step": "cyclo[C(CHCH3)CHCHCHCHCH]* → cyclo[C(CHCH2)CHCHCHCHCH]* + H*", "values": "as above"}, {"step": "cyclo[C(CHCH2)CHCHCHCHCH]* → cyclo[C(CHCH2)CHCHCHCHCH](g)", "rev-vdW-DF2": [4.04, 4.04, -23.5, -16.0, -10.7], "r²SCAN+rVV10": [4.58, 4.58, -29.2, -20.6, -14.7], "optB88-vdW": [3.76, 3.76, -20.5, -13.4, -8.5], "RPBE": [1.72, 1.72, 1.2, 4.5, 6.7], "log10_prefactor": 19.6}, {"step": "Ru(CH2CHCHCH2)* → Ru(CH2CHCHCH)* + H*", "rev-vdW-DF2": [-0.37, 0.3, 11.0, 11.3, 11.5], "r²SCAN+rVV10": [-0.49, 0.25, 11.5, 11.7, 11.9], "optB88-vdW": [-0.19, 0.47, 9.2, 9.8, 10.2], "RPBE": [-0.26, 0.42, 9.8, 10.3, 10.6], "bonds_at_the_saddle": "C–H 1.52 Å", "log10_prefactor": 14.0}, {"step": "Ru(CH2CHCHCH)* → Ru* + CH2CHCHCH*", "rev-vdW-DF2": [-0.13, 0.71, 5.4, 6.7, 7.6], "r²SCAN+rVV10": [-0.1, 0.78, 4.7, 6.1, 7.1], "optB88-vdW": [-0.13, 0.72, 5.3, 6.6, 7.5], "RPBE": [0.06, 0.94, 3.0, 4.7, 5.9], "bonds_at_the_saddle": "Ru–C 2.93 Å", "log10_prefactor": 12.9}, {"step": "CH2CHCHCH* → CH2CHCHC* + H*", "values": "as above"}, {"step": "CH2CHCHC* → CHCHCHC* + H*", "values": "as above"}, {"step": "CHCHCHC* → CCHCHC* + H*", "values": "as above"}, {"step": "CCHCHC* → 2 CHC*", "values": "as above"}, {"step": "CHC* → CH* + C*", "times": "2/3", "rev-vdW-DF2": [-1.05, 0.52, 7.7, 8.6, 9.2], "r²SCAN+rVV10": [-1.2, 0.52, 7.7, 8.6, 9.2], "optB88-vdW": [-0.97, 0.58, 7.0, 8.1, 8.8], "RPBE": [-0.96, 0.55, 7.3, 8.3, 9.0], "bonds_at_the_saddle": "C–C 1.92 Å", "log10_prefactor": 13.2}, {"step": "2 CHC* → CHCCHC*", "times": "2/3", "rev-vdW-DF2": [0.27, 1.19, 0.2, 2.4, 4.0], "r²SCAN+rVV10": [0.38, 1.3, -1.1, 1.4, 3.1], "optB88-vdW": [0.16, 1.1, 1.1, 3.2, 4.6], "RPBE": [0.22, 1.21, -0.1, 2.2, 3.8], "bonds_at_the_saddle": "C–C 2.36 Å", "log10_prefactor": 12.8}, {"step": "CH* → C* + H*", "times": "2/3", "rev-vdW-DF2": [-0.12, 0.9, 5.1, 6.6, 7.6], "r²SCAN+rVV10": [-0.23, 0.88, 5.3, 6.8, 7.8], "optB88-vdW": [-0.03, 1.01, 4.0, 5.7, 6.8], "RPBE": [-0.03, 0.97, 4.4, 6.0, 7.1], "bonds_at_the_saddle": "C–H 1.47 Å", "log10_prefactor": 14.5}, {"step": "CHCCHC* + C* → CCHCCHC*", "times": "2/3", "rev-vdW-DF2": [0.76, 1.24, -0.3, 2.0, 3.6], "r²SCAN+rVV10": [0.91, 1.33, -1.2, 1.2, 3.0], "optB88-vdW": [0.72, 1.28, -0.7, 1.7, 3.4], "RPBE": [0.72, 1.27, -0.7, 1.7, 3.4], "bonds_at_the_saddle": "C–C 1.89 Å", "log10_prefactor": 12.9}, {"step": "CCHCCHC* + C* → CCHC(C)CHC*", "times": "2/3", "rev-vdW-DF2": [0.12, 1.79, -5.9, -2.5, -0.2], "r²SCAN+rVV10": [0.23, 2.0, -8.1, -4.4, -1.8], "optB88-vdW": [0.04, 1.71, -5.0, -1.8, 0.4], "RPBE": [0.1, 1.76, -5.5, -2.2, 0.1], "bonds_at_the_saddle": "C–C 2.19 Å", "log10_prefactor": 13.2}, {"step": "2 H* → H2*, with no saddle by assumption", "times": "10/3", "note": "Many starts of H2* fell apart as they relaxed on the learned potential PET-MAD, so the simulation lets it split and rejoin with no saddle, beside any path that has one. DFT didn't test that.", "reaction_energy_eV": {"rev-vdW-DF2": 0.81, "r²SCAN+rVV10": 0.92, "optB88-vdW": 0.74, "RPBE": 0.74}}, {"step": "H2* → H2(g)", "times": "10/3", "rev-vdW-DF2": [0.53, 0.53, 9.0, 9.9, 10.5], "r²SCAN+rVV10": [0.68, 0.68, 7.4, 8.6, 9.4], "optB88-vdW": [0.47, 0.47, 9.6, 10.4, 10.9], "RPBE": [0.32, 0.32, 11.3, 11.8, 12.1], "log10_prefactor": 14.6}, {"step": "Ru* → Ru(s)", "values": "as above"}]}, "by_thermodynamics": {"about": "Each reactant's most favourable overall reaction by itself or with the film, whatever its rate, among the calculated solids and this network's gases, by rev-vdW-DF2's free energy at 300 °C.", "Ru(CH2CHCHCH2)(PhEt)": {"reaction": "Ru(CH2CHCHCH2)(PhEt)(g) → Ru(s) + 8 C(s) + 4 CH4(g)", "electronic energy, and free energy at 200, 300 and 400 °C with each gas at 1 bar, in eV": {"rev-vdW-DF2": [-5.2, -7.1, -7.46, -7.79], "r²SCAN+rVV10": [-5.33, -7.23, -7.58, -7.92], "optB88-vdW": [-5.32, -7.23, -7.58, -7.91], "RPBE": [-4.37, -6.28, -6.63, -6.97]}, "agreement": "The functionals agree on the sign at 300 °C, where they differ by up to 0.95 eV, or 13% of its mean size."}, "CH3OH": {"reaction": "CH3OH(g) → 1/4 CO2(g) + 3/4 CH4(g) + 1/2 H2O(g)", "electronic energy, and free energy at 200, 300 and 400 °C with each gas at 1 bar, in eV": {"rev-vdW-DF2": [-0.68, -0.99, -1.04, -1.09], "r²SCAN+rVV10": [-0.7, -1.01, -1.06], "optB88-vdW": [-0.68, -0.99, -1.04, -1.1], "RPBE": [-0.78, -1.09, -1.15, -1.2]}}}, "decomposition_in_the_gas": {"method": "Single points in Gaussian bases in our DFT code, on PBE0-D3(BJ) structures, for the single steps that a search with the learned potential OrbMol-v2 found likeliest. Saddles have transition-state theory's rates, and bonds that break without one a ceiling, from rejoining at every collision. The rates are for 10 Pa of the vapour in 100 Pa of N2, and are forward ones alone, so less is lost where the products rejoin. Surfaces, chains and routes of several steps aren't counted, and can be far faster. Against 5 measured rates of silanes' and aluminium alkyls' eliminations at high pressure, the rates were off by a mean factor of 18.1 in ωB97M-V, 19.8 in PBE0-D3(BJ) and 86.0 in r²SCAN-D4. As free-energy barriers, in ωB97M-V, 8 differences between them of over 0.2 eV (0.68 on average) were 29% off, and 100% had the right sign. So ωB97M-V missed our pass mark (tenfold, with differences under 50% off and 85% right in sign). No transition metal's rate was checked, nor the slowing at low pressure. These rates aren't in the simulation.", "Ru(CH2CHCHCH2)(PhEt)": {"fastest_at_400_°C": "Ru(CH2CHCHCH2)(PhEt) → Ru(CH2CHCHCH2) + PhEt", "doubts": ["Some of these results are doubtful; see the notes after them."], "log10 of a ceiling on the calculated channels' forward rate per second at 200, 300 and 400 °C": {"ωB97M-V": [-13.3, -7.5, -3.5], "PBE0-D3(BJ)": [-13.3, -7.5, -3.5], "r²SCAN-D4": [-14.3, -8.4, -4.2], "ωB97M(2)": [-19.7, -12.8, -8.0], "CCSD(T)": [-17.3, -10.8, -6.2]}, "notes_on_the_results": {"doubts": ["ωB97M-V's energy of Ru(CH2CHCHCH2)(PhEt) → Ru(CH2CHCHCH2) + PhEt is 36 kJ/mol below CCSD(T)'s 345 (both electronic), so the main value is unsure.", "The energy of Ru(CH2CHCHCH2)(PhEt) → Ru(CH2CHCHCH2) + PhEt by ωB97M(2) lies 49 kJ/mol outside the other functionals' 309 to 318 (all electronic). Either side may be wrong."]}}, "CH3OH": {"fastest_at_400_°C": "CH3OH → CH3 + OH", "log10 of a ceiling on the calculated channels' forward rate per second at 200, 300 and 400 °C": {"ωB97M-V": [-27.2, -20.1, -15.0], "PBE0-D3(BJ)": [-26.3, -19.3, -14.4], "r²SCAN-D4": [-24.5, -17.9, -13.2], "ωB97M(2)": [-27.5, -20.3, -15.2], "CCSD(T)": [-26.8, -19.7, -14.8]}}}}, "simulated_growth": {"about": "Simulated every 25 °C. Growth is the metal's atoms a nm² in the last cycle, and counts from 0.15. It's unlimited, as in chemical vapour deposition, if it's over 30 or if a dose of the precursor by itself still deposits over a quarter as much after 200 to 1,900 s of it, on the shared steps, which lack any traps or routes that this cycle's add. That deposit may then still be changing, by tenfold or more. What one reactant deposits otherwise is named at about that share, and etching is a net loss of the metal. Such rates assume an endless supply of gas. Self-limited growth needn't be saturated, since the cycle may clear the residues that stop a reactant by itself. A window is where growth is self-limited, the metal's share of the deposit is within 9 at.% of the film's, the precursor doesn't go on depositing with its residues, and no foreign solid is named. One is named only if it's favoured at the end of every dose (in unlimited growth, of the precursor's), among the elements and the incomplete set of compounds, nearly all binary, that were calculated. The face also has to hold over one atom a nm² of each of its foreign elements, even if only in whole ligands, so a solid may be favoured within a window too. Of several, the one that gains most for each of its atoms is named, though another may be more stable. All four functionals put every checked deposition from a halide, a carbonyl or RuO4 too far uphill, by about half of its enthalpy's mean size, so a lack of growth, or etching, may be false even where they agree.", "doubt": "As the precursor lands, a ligand already lets go of much of its hold on the metal, so its binding includes that, and its first barriers aren't those of the whole molecule. Whether a search finds such a form is partly chance, and can make similar precursors' binding differ by over 2 eV. The precursor's carbon has no sink in the model's main runs, so any that stays shuts the face, and limits the growth by assumption. A lack of deposition by the precursor alone, or a window's upper end, is therefore no sign that it's stable. In the other limit, if its carbon can also become graphite with no barrier, which may be too easy, the precursor alone first goes on depositing at 400 °C in rev-vdW-DF2. Only bare C atoms and chains become graphite, so any other fragments can jam the face, and delay that by over 100 K. ", "rev-vdW-DF2": {"outcomes": {"50 to 650 °C": "no growth of Ru, with solid C favoured"}, "°C": [100, 150, 200, 250, 300, 350, 400], "Ru in a cycle": [0, 0, 0, 0, 0, 0, 0], "Ru from the precursor alone, with no sink for its carbon": [0.007, 0, 0, 0, 0, 0, 0], "Ru from the precursor alone, if its residues can form solids, and its carbon graphite, with no barrier": [0.007, 0, 0.027, 0.017, 0, 0.023, 4.6], "C left in broken ligands by its first dose": [16, 16, 17, 17, 19, 19, 19], "at_400_°C_where_the_cycles_give_no_growth": {"left_on_each_nm2": {"CCHC(C)CHC*": 3.0, "CCHC(C)CHCCHC*": 0.1}}}, "r²SCAN+rVV10": {"outcomes": {"50 to 650 °C": "no growth of Ru, with solid C favoured"}, "°C": [100, 150, 200, 250, 300, 350, 400], "Ru in a cycle": [0, 0, 0, 0, 0, 0, 0], "Ru from the precursor alone, with no sink for its carbon": [0, 0, 0, 0, 0, 0, 0], "Ru from the precursor alone, if its residues can form solids, and its carbon graphite, with no barrier": [0, 0, 0, 0, 0, 0.016], "C left in broken ligands by its first dose": [17, 17, 17, 17, 18, 19, 19], "at_400_°C_where_the_cycles_give_no_growth": {"left_on_each_nm2": {"CCHC(C)CHC*": 3.1}}}, "optB88-vdW": {"outcomes": {"50 to 650 °C": "no growth of Ru, with solid C favoured"}, "°C": [100, 150, 200, 250, 300, 350, 400], "Ru in a cycle": [0, 0, 0, 0, 0, 0, 0], "Ru from the precursor alone, with no sink for its carbon": [0.01, 0, 0.0076, 0, 0, 0, 0], "Ru from the precursor alone, if its residues can form solids, and its carbon graphite, with no barrier": [0.01, 0, 0.016, 0, 32], "C left in broken ligands by its first dose": [15, 16, 16, 16, 19, 20, 20], "at_400_°C_where_the_cycles_give_no_growth": {"left_on_each_nm2": {"CCHC(C)CHC*": 2.7, "CCHC(C)CHCCHC*": 0.44}}}, "RPBE": {"outcomes": {"50 to 650 °C": "no growth of Ru, with solid C favoured"}, "°C": [100, 150, 200, 250, 300, 350, 400], "Ru in a cycle": [0, 0, 0, 0, 0, 0], "Ru from the precursor alone, with no sink for its carbon": [0, 0, 0, 0, 0, 0], "Ru from the precursor alone, if its residues can form solids, and its carbon graphite, with no barrier": [0, 60], "still_changing_in_the_last_cycle": "150 °C", "earlier_cycles_that_did_grow_where_the_last_doesn't,_if_ten_or_more": {"150 °C": 54, "175 °C": 20}, "C left in broken ligands by its first dose": [8.9]}, "rev-vdW-DF2, if every adsorbate crowds every other": {"50 to 650 °C": "no growth of Ru, with solid C favoured"}}, "one_simulated_cycle": {"about": "Cycle 100 of rev-vdW-DF2's simulation at 400 °C, on each nm². Only the largest amounts are given.", "doses": [{"dose": "Ru(CH2CHCHCH2)(PhEt)", "gases_given_off_less_taken_up": {}, "left_after_its_purge": {"CCHC(C)CHC*": 3.0, "CCHC(C)CHCCHC*": 0.1}}, {"dose": "CH3OH", "gases_given_off_less_taken_up": {"H2(g)": 0.014, "CH3OH(g)": -0.013, "HCHO(g)": 0.011}, "left_after_its_purge": {"CCHC(C)CHC*": 3.0, "CCHC(C)CHCCHC*": 0.1}}]}, "simulated_window_up_to_400_°C": {"rev-vdW-DF2": "none", "r²SCAN+rVV10": "none", "optB88-vdW": "none", "RPBE": "none", "agreement": "No functional has one.", "rev-vdW-DF2, if every adsorbate crowds every other": "none"}}